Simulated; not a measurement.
{"formula": "La2CoZn16", "space_group": "R3m", "property": "magnetic ground state among collinear orders", "method": {"name": "r²SCAN", "program": "dft", "known_error": "On metals of V to Ni other than oxides and halides in our tests, it told rightly whether a magnet has a net moment or is an antiferromagnet in 82 of 96, made strong magnets' net moments 14% too large on average, and gave moments to 13 of 22 that have no magnetic order. Its competing phases and elements may have used any of our builds. Put on one zero, their energies agreed within 0.13 meV per atom in nine of ten, but about one magnetic run in fifty ended in another state."}, "notes": ["The moments are spins alone, and a site's is that within a sphere whose radius is about 0.4 of its atom's shortest bond.", "r²SCAN puts the magnetic metals Cr, Fe and Co too low in energy beside many of their compounds, so one that has been made can seem unstable, most of all where that element is among its competing phases.", "Plain r²SCAN's moments in the antiferromagnetic metals that we tested were about right where the measured ones are large, but 1 to 2 μB too high where those are about 2 μB or less. Plain r²SCAN also gives moments, small or large, to many metals that have no magnetic order."], "caution": "Some of these results are doubtful; see the notes after them.", "structure": {"cell": {"a": 8.991, "c": 13.153}, "sites": [["La", "3a", 0, 0, 0], ["La", "3a", 0, 0, 0.3279], ["Co", "3a", 0, 0, 0.5661], ["Zn", "3a", 0, 0, 0.7591], ["Zn", "9b", 0.1613, 0.8387, 0.495], ["Zn", "9b", 0.1658, 0.8342, 0.1503], ["Zn", "9b", 0.169, 0.831, 0.8417], ["Zn", "18c", -0.0001, 0.2843, 0.6615]], "relaxed_in": "r²SCAN", "starting_structure": "a guess, made by putting other elements into a known structure and scaling its cell"}, "values": {"magnetic_order": "antiferromagnetic", "kind_of_order_is_decided_in_this_method": true, "net_moment_μB_per_formula_unit": 0.0, "site_moments_μB": {"Co": [1.73, -1.73]}, "list_of_orders": [{"order": "the ground state's order (spins opposed in 2/3 of the Co–Co pairs at 6.80 Å)", "energy_meV_per_magnetic_atom": -18.1}, {"order": "spins opposed in 1/3 of the Co–Co pairs at 6.80 Å", "energy_meV_per_magnetic_atom": -16.8}, {"order": "spins opposed in all of the Co–Co pairs at 6.80 Å", "energy_meV_per_magnetic_atom": -14.1}, {"order": "parallel spins", "energy_meV_per_magnetic_atom": 0}]}, "ground_state": {"method": "r²SCAN", "program": "dft", "energy_above_hull_meV_per_atom": 32}, "notes_on_the_results": {"notes": ["By their coarse meshes of k-points, the list's energies can be several meV off.", "Spins are opposed in 2/3 of the Co–Co pairs at 6.79 Å and in 2/3 at 8.99 Å. The spins form alternating (012) layers, 5.0 Å apart. With its spins parallel, the net moment is 1.54 μB per formula unit, which counts the spin outside the spheres too.", "This is the lowest state found from five collinear starts. The list's distances and energies, per Co, are from rougher runs with fewer k-points, on the structure relaxed from parallel spins. With the two compared states relaxed and with the full k-points, this state lies 18.2 meV per Co below parallel spins. The list leaves out the state without moments, which lies at +308."]}}